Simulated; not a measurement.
{"formula": "CdGeAsP", "space_group": "Cc", "property": "Seebeck coefficient against doping and temperature", "of": {"carriers": "electrons"}, "method": {"name": "Boltzmann equation at a constant relaxation time, on HSE06's bands with spin–orbit coupling, as our own script fitted them to its levels and r²SCAN's", "program": "The DFT code and BoltzTraP2 26.3.1", "known_error": "In our tests on 16 doped crystals with gaps under 1 eV in r²SCAN, it missed 66 measured coefficients by 20 μV/K in the median, and nine in ten by under 70."}, "notes": ["BoltzTraP2 interpolated the bands from 405 k-points that symmetry leaves distinct, and misses further points near the edges by about 6 meV.", "Each mass is that of one parabolic band with as many electrons and the same conductivity or Seebeck coefficient.", "The values without an axis are for grains of all orientations side by side. In so low a symmetry the axes are the conductivity's principal ones, which are found anew at each doping and temperature.", "While one sign of carrier conducts, the coefficient depends on how the relaxation time changes with energy, and not on its length. The second set of values has scattering in proportion to the density of states, which in doped crystals missed measurements by more, nearly always falling short, and sometimes had the wrong sign.", "Doping only moves the Fermi level in the static crystal's bands, which is crude at 10²¹ per cm³. Phonon drag and polarons are left out, and whether the crystal can be so doped or so heated isn't calculated."], "caution": "Some of these results are doubtful; see the notes after them.", "structure": {"cell": {"a": 8.302, "b": 8.304, "c": 6.871, "beta": 126.49}, "sites": [["Cd", "4a", 0, 0.1343, 0], ["Ge", "4a", 0.0128, 0.3795, 0.5005], ["As", "4a", 0.1481, 0.1378, 0.7493], ["P", "4a", 0.1182, 0.3931, 0.2513]], "relaxed_in": "r²SCAN", "starting_structure": "a calculated one from the Open Quantum Materials Database"}, "values": {"net_doping_per_cm3": [1e+18, 1e+19, 1e+20, 1e+21], "seebeck_coefficient_microvolt_per_K": {"300 K": [-175, -55, null, null], "600 K": [-264, -107, null, null], "900 K": [-332, -167, -133, null]}, "seebeck_coefficient_with_scattering_by_density_of_states_microvolt_per_K": {"300 K": [-126, -23, null, null], "600 K": [-202, -52, null, null], "900 K": [-255, -84, 32, null]}, "seebeck_coefficient_by_axis_microvolt_per_K": {"best conducting": {"300 K": [-174, -54, null, null], "600 K": [-263, -106, null, null], "900 K": [-330, -163, -128, null]}, "second": {"300 K": [-175, -55, null, null], "600 K": [-264, -108, null, null], "900 K": [-334, -170, -136, null]}, "third": {"300 K": [-175, -55, null, null], "600 K": [-264, -107, null, null], "900 K": [-333, -167, -136, null]}}, "conductivity_over_relaxation_time_1e18_per_ohm_m_s": {"300 K": [0.33, 2.7, null, null], "600 K": [0.3, 2.5, null, null], "900 K": [0.26, 2.2, 13, null]}, "conductivity_over_relaxation_time_by_axis_1e18_per_ohm_m_s": {"best conducting": {"300 K": [0.37, 2.9, null, null], "600 K": [0.33, 2.8, null, null], "900 K": [0.28, 2.4, 13, null]}, "second": {"300 K": [0.31, 2.5, null, null], "600 K": [0.28, 2.4, null, null], "900 K": [0.25, 2.1, 13, null]}, "third": {"300 K": [0.31, 2.5, null, null], "600 K": [0.28, 2.4, null, null], "900 K": [0.24, 2.1, 12, null]}}, "undoped_seebeck_coefficient_microvolt_per_K": {"600 K": -565, "900 K": -385}, "undoped_seebeck_coefficient_with_scattering_by_density_of_states_microvolt_per_K": {"600 K": -882, "900 K": -591}, "undoped_seebeck_coefficient_by_axis_microvolt_per_K": {"best conducting": {"600 K": -470, "900 K": -356}, "second": {"600 K": -606, "900 K": -393}, "third": {"600 K": -647, "900 K": -411}}, "undoped_conductivity_over_relaxation_time_1e18_per_ohm_m_s": {"600 K": 7.7e-05, "900 K": 0.0049}, "undoped_conductivity_over_relaxation_time_by_axis_1e18_per_ohm_m_s": {"best conducting": {"600 K": 9e-05, "900 K": 0.0056}, "second": {"600 K": 7.1e-05, "900 K": 0.0046}, "third": {"600 K": 7e-05, "900 K": 0.0046}}, "undoped_carriers_of_each_sign_per_cm3": {"600 K": 200000000000000.0, "900 K": 1.5e+16}, "fermi_level_above_the_conduction_band_bottom_eV": {"300 K": [0.03, 0.19, null, null], "600 K": [-0.02, 0.17, null, null], "900 K": [-0.09, 0.13, 0.45, null]}, "conductivity_mass_in_electron_masses": {"300 K": [0.085, 0.11, null, null], "600 K": [0.095, 0.11, null, null], "900 K": [0.11, 0.13, 0.22, null]}, "seebeck_mass_in_electron_masses": {"300 K": [0.077, 0.086, null, null], "600 K": [0.082, 0.09, null, null], "900 K": [0.094, 0.11, 0.37, null]}, "highest_power_factor_over_relaxation_time_1e10_W_per_m_K2_s": {"300 K": 1.3, "600 K": 10, "900 K": 31}, "doping_at_that_power_factor_per_cm3": {"300 K": 7e+19, "600 K": 1e+20, "900 K": 1e+20}, "seebeck_coefficient_at_that_power_factor_microvolt_per_K": {"300 K": -34, "600 K": -89, "900 K": -137}, "with_a_coefficient_of_at_least_100_microvolt_per_K": {"highest_power_factor_over_relaxation_time_1e10_W_per_m_K2_s": {"300 K": 1.1, "600 K": 2.9}, "doping_at_that_power_factor_per_cm3": {"300 K": 2e+18, "600 K": 6e+18}, "seebeck_coefficient_at_that_power_factor_microvolt_per_K": {"300 K": -133, "600 K": -132}}, "gap_of_these_bands_eV": 1.06}, "ground_state": {"method": "r²SCAN", "program": "dft", "energy_above_hull_meV_per_atom": 3, "magnetic_order": "none"}, "notes_on_the_results": {"notes": ["The bands are r²SCAN's, corrected by a fit to HSE06's own levels at 49 k-points. Near the edges the fit misses a point that is left out of it by about 2 meV, on average.", "The bands have a gap of 1.06 eV, against a gap of 0.63 eV in r²SCAN with spin–orbit coupling.", "Within 0.3 eV of their bottom, the conduction bands have minima at Γ (one valley).", "The undoped values hang on the gap, and the coefficient above all on the assumption that electrons and holes have the same relaxation time. At 600 and 900 K they hold only for a perfect crystal, since a real one's defects can outnumber so few carriers. At 600 K the coefficient can be tens of μV/K off, since the sums count no state over 18 kT from the Fermi level. At 300 K the gap is too wide for the sums to give them.", "A null Seebeck coefficient at one doping is where the Fermi level would lie over 0.5 eV beyond the gap, which wasn't calculated.", "The highest power factor is sought among the dopings of 10¹⁷ to 10²¹ per cm³ that give the coefficient the carriers' own sign, and leave the Fermi level within 0.5 eV of the gap. At 300, 600 and 900 K it is still rising at one of those limits. At 300 and 600 K its coefficient is under 100 μV/K in size, so the carriers' own conduction of heat would leave a poor thermoelectric.", "The remaining notes are on the crystal's structure and ground state.", "At its size, the gap in r²SCAN is typically 20 to 40% too narrow, by our tests, and can be under half the real one."]}, "run_times": {"this_property": ["r²SCAN+SOC single point with band energies, 7 runs (8 atoms, 5×5×5 k-mesh): from 16 s (bands at 8 k-points) to 33 s (bands at 75 k-points) on 16 vCPUs (AMD EPYC), summing to 3.2 min.", "Gaussian-process model of a hybrid's correction to the bands, 3 runs: 2 to 3 s each on 4 vCPUs (AMD EPYC), summing to 7 s.", "HSE06+SOC single point with band energies, 2 runs (8 atoms, 16 k-points, light settings): 1.9 min (bands at 18 k-points) and 2.5 min (bands at 23 k-points) on 16 vCPUs (AMD EPYC).", "BoltzTraP2, band interpolation and Boltzmann transport (8 atoms, 10 bands, 405 irreducible k-points): 27 s on 4 vCPUs (AMD EPYC).", "BoltzTraP2, band interpolation and search for valleys (8 atoms, 10 bands, 405 irreducible k-points): 25 s on 4 vCPUs (AMD EPYC).", "Together these used 2.1 vCPU-hours."]}}